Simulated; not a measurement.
{"formula": "C17H17ClN2O2", "space_group": "Pc", "property": "spin–orbit splittings at the band edges", "method": {"name": "r²SCAN with spin–orbit coupling", "program": "dft", "known_error": "In our tests on 11 semiconductors with no atom heavier than tellurium, r²SCAN's split-off energies were typically 5% under the measured ones (in Carrier and Wei, arXiv:cond-mat/0403409), while its gaps are usually too narrow, and its spin splittings have had only one test against measurement (Sakano et al., arXiv:1205.3005)."}, "notes": ["The bands, and so the gap, were made self-consistent with spin–orbit coupling, with no atom moved.", "Coordinates of k are in the reciprocal axes of the conventional cell.", "The remaining notes are on the crystal's structure and ground state.", "In a crystal of molecules, the gap in r²SCAN+rVV10 was typically 35 to 45% narrower than by G₀W₀ in our tests."], "values": {"r²SCAN_gap_without_the_coupling_eV": 2.28, "r²SCAN_gap_with_the_coupling_eV": 2.28, "valence_top_at": "Γ", "conduction_bottom_at": "near k = (0.17, 0.5, 0.42)", "valence_spin_splitting_meV": 0, "valence_spin_splitting_coefficient_α_eV_Å": "under 0.05", "conduction_spin_splitting_meV": 0}, "structure": {"cell": {"a": 17.599, "b": 6.815, "c": 6.089, "beta": 96.69}, "sites": [["C", "2a", 0, 0.1574, 0], ["C", "2a", 0.0144, 0.3175, 0.1717], ["C", "2a", 0.2355, 0.2864, 0.0492], ["C", "2a", 0.2456, 0.2169, 0.8391], ["C", "2a", 0.2988, 0.3214, 0.2017], ["C", "2a", 0.3177, 0.1836, 0.7797], ["C", "2a", 0.3725, 0.288, 0.1466], ["C", "2a", 0.3824, 0.2206, 0.9314], ["C", "2a", 0.4575, 0.2006, 0.8626], ["C", "2a", 0.5904, 0.2364, 0.9286], ["C", "2a", 0.6036, 0.317, 0.7252], ["C", "2a", 0.6527, 0.1679, 0.072], ["C", "2a", 0.6772, 0.3246, 0.6651], ["C", "2a", 0.7254, 0.1716, 1.0089], ["C", "2a", 0.7396, 0.25, 0.8041], ["C", "2a", 0.8179, 0.2531, 0.7422], ["C", "2a", 0.8355, 0.3071, 0.5161], ["H", "2a", 0.0315, 0.4543, 0.0979], ["H", "2a", 0.0507, 0.1298, 0.9171], ["H", "2a", 0.06, 0.2726, 0.299], ["H", "2a", 0.1785, 0.3139, 0.0925], ["H", "2a", 0.2918, 0.3771, 0.3647], ["H", "2a", 0.3252, 0.1315, 0.6154], ["H", "2a", 0.4613, 0.1632, 0.6894], ["H", "2a", 0.4796, 0.2913, 0.2204], ["H", "2a", 0.5563, 0.3793, 0.617], ["H", "2a", 0.6426, 0.1076, 0.2308], ["H", "2a", 0.6855, 0.3919, 0.5085], ["H", "2a", 0.773, 0.1134, 0.1177], ["H", "2a", 0.785, 0.3482, 0.4061], ["H", "2a", 0.863, 0.1825, 0.4441], ["H", "2a", 0.8762, 0.4285, 0.5258], ["H", "2a", 0.9632, 0.3455, 0.2518], ["H", "2a", 0.9821, 0.0208, 0.0724], ["O", "2a", 0.4327, 0.3209, 0.2975], ["O", "2a", 0.9429, 0.213, 0.8228], ["N", "2a", 0.5179, 0.2307, 1.0004], ["N", "2a", 0.8713, 0.205, 0.8966], ["Cl", "2a", 0.1661, 0.1795, 0.6458]], "relaxed_in": "r²SCAN+rVV10", "starting_structure": "a measured one from the Crystallography Open Database"}, "ground_state": {"method": "r²SCAN+rVV10", "program": "dft", "energy_above_hull_meV_per_atom": 260, "magnetic_order": "none"}, "notes_on_the_results": {"notes": ["Without the coupling, neither edge is a threefold level that lies clear of the other bands, so no split-off energy is given.", "Spins at the valence edge: the band's two branches lie within 1 meV of each other. Near Γ they have no splitting that is linear in k, or one with a coefficient under 0.05 eV Å.", "Spins at the conduction edge: the band's two branches lie within 1 meV of each other. The edge lies 0.099 Å⁻¹ from the zone-boundary point k = (0, 0.5, 0.5), where time reversal makes them meet, and 1.7 meV lower than the band there. That is more than the splitting, so the edge has been moved by something else, and no linear coefficient describes it.", "The remaining notes are on the crystal's structure and ground state.", "Its volume ends 8% smaller than in the measured structure from which it began. The calculation leaves out thermal and zero-point expansion."]}, "run_times": {"this_property": ["r²SCAN single point, 2 runs (78 atoms): 12 s (12 k-points) and 42 s (60 k-points) on 16 vCPUs (Intel Xeon).", "r²SCAN single point with band energies, 2 runs (78 atoms, 12 k-points): 27 s (bands at 16 k-points) and 61 s (bands at 57 k-points) on 16 vCPUs (Intel Xeon).", "r²SCAN+SOC single point with band energies (78 atoms, 12 k-points, with a search for the band edges over many further k-points): 5.9 min on 16 vCPUs (Intel Xeon).", "Together these used 2.2 vCPU-hours."]}}